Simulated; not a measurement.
{"formula": "Cu6Zn3As4S12", "space_group": "R3", "property": "point defect", "of": {"defect": "Zn vacancy"}, "method": {"name": "HSE06 supercell at one k-point, with the atoms held where r²SCAN left them after a search in PBEsol, and corrected for its size", "program": "VASP 6.6.1, with our DFT code for the band gap and the permittivities, and pydefect 0.10.1 for the correction", "known_error": "This sort of defect wasn't checked systematically, but donors' levels deeper than 0.1 eV were 0.3 eV from measured ones on average, and anion vacancies' 0.5 eV."}, "notes": ["Charges from +2 to −2 were calculated, in a supercell of 50 atoms whose images lie 9.9 Å apart. There, at one mean-value k-point, away from Γ, VASP relaxed 29 defect structures with PBEsol, and then, with r²SCAN, the best at each charge that the defect held. A relaxation stops, often at its first step in the second functional, once it is predicted to gain under 4 meV more in the first or 8 meV in the second, and that gain is counted. One that runs out of steps may have up to 50 meV left. The size correction (after Kumagai and Oba) uses a static permittivity of 12.1 to 12.3 by axis.", "At a charge of 0 or above, the vacancy's holes can bond the anions around it in many ways. So further starting structures brought those anions together, or moved one towards the empty site. The most promising new structures, if any, were also relaxed in r²SCAN, and count where it finds them clearly lower. A still lower one isn't ruled out.", "The remaining notes are on the crystal's structure and ground state.", "r²SCAN puts Cu's and Ag's filled d levels too high, so such a compound's gap is typically 0.6 to 1.1 eV too narrow, and can close."], "caution": "Some of these results are doubtful; see the notes after them.", "structure": {"cell": {"a": 13.43, "c": 9.141}, "sites": [["Cu", "9b", 0.037, 0.592, 0], ["Cu", "9b", 0.0526, 0.1674, 0.6776], ["Zn", "9b", 0.1067, 0.3584, 0.9963], ["As", "3a", 0, 0, 0.3121], ["As", "9b", 0.1629, 0.1168, 0.9969], ["S", "9b", 0.0311, 0.5977, 0.7501], ["S", "9b", 0.0453, 0.1694, 0.4274], ["S", "9b", 0.1052, 0.3551, 0.7393], ["S", "9b", 0.1921, 0.1317, 0.7541]], "relaxed_in": "r²SCAN", "starting_structure": "a calculated one from the Materials Cloud three-dimensional crystals database, as copied in the data set Massive Atomic Diversity"}, "values": {"host_band_gap_eV": 1.64, "stable_charges": [0, -1, -2], "further_charges_may_be_stable": true, "transition_levels": [{"charges": "0/-1", "above_valence_band_eV": null, "below_conduction_band_eV": null}, {"charges": "-1/-2", "above_valence_band_eV": null, "below_conduction_band_eV": null}]}, "ground_state": {"method": "r²SCAN", "program": "our DFT code", "energy_above_hull_meV_per_atom": 32, "magnetic_order": "none"}, "notes_on_the_results": {"notes": ["VASP then ran HSE06 on two of the defect's structures and on the perfect cell, with the atoms held. Those are the states that were stable in r²SCAN or might become so, and the hybrid hasn't tested any other charge. The valence-band top is the perfect cell's highest level, moved by r²SCAN's step from its k-point to the true top, and the gap of 1.6 eV is HSE06's by our DFT code.", "A carrier is widely spread in the hybrid. In so small a cell its exchange with itself and the size correction then make its level too deep, so that isn't settled. In our tests such acceptors came out 0.15 to 0.35 eV deeper than measured.", "As the Fermi level rises through the gap, the defect's charge goes from 0 to −1, then −2. (0/−1) isn't settled: at a charge of 0, a further hole may well be held like the one before it, but this method can't show by how much. (−1/−2) isn't settled, and came out 0.34 eV above the valence-band top and 1.29 eV below the conduction-band bottom. It isn't known whether the defect can turn positive.", "Counting from the valence-band top, the study from r²SCAN's energies, in the same gap, has (0/−1) not settled; (−1/−2) not settled. Not all of that study's levels are settled.", "At a charge of −2, its 4 nearest S (at first 2.32 to 2.37 Å away) move about 0.05 Å inwards. At a charge of −1, with one unpaired electron, its 4 nearest S (at first 2.32 to 2.37 Å away) move about 0.05 Å inwards.", "At a charge of −1 a carrier has a wide orbital, which in so small a cell gains up to 0.14 eV too much by exchange with itself, so it may be bound that much less.", "The study in r²SCAN has these doubts, which the hybrid hasn't tested. With the Fermi level at the conduction-band bottom, Cu on Zn's site and a distant vacancy of Cu together cost 0.8 eV less, so there this vacancy may turn into such a pair."]}, "run_times": {"this_property": ["Our DFT code, r²SCAN single point (25 atoms, 3×3×3 k-mesh): 21 s on 4 vCPUs (AMD EPYC).", "Our DFT code, HSE06 single point with band energies (25 atoms, 28 k-points, bands at 2 k-points): 4.5 min on 16 vCPUs (AMD EPYC).", "Our DFT code, r²SCAN single point with band energies (25 atoms, 54 k-points, bands at 4 k-points): 17 s on 16 vCPUs (AMD EPYC).", "Our DFT code, r²SCAN DFPT Γ-point phonons, permittivity and Born charges with their ground state (25 atoms, 4×4×4 k-mesh, further k-points of its own for the field's response): 6.5 min on 16 vCPUs (AMD EPYC).", "pydefect, finite-size charge corrections, 20 runs: 2 to 3 s each on 4 vCPUs (AMD EPYC), summing to 54 s.", "Its runs, timed or not, include those on the perfect crystal, and the semilocal search for the defect's structures."]}}